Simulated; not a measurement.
{"formula": "HfAu3", "space_group": "Pmmn", "property": "orbital make-up of the electronic states", "method": {"name": "r²SCAN, with Löwdin's projections of the states", "program": "our DFT code", "known_error": "In our tests on 61 crystals, our DFT code and VASP agreed within 0.05 eV on a centre and 1 point on a share nine times in ten, but another choice of orbitals often changes a share by 10 to 60% of itself, and typically moves a centre by 0.1 eV, or by 0.3 for an early metal's d and 0.7 for a metal's p."}, "notes": ["Our DFT code projects the states on free atoms' orbitals, made orthogonal by Löwdin's method, and our own script averages over energy, so counts and shares are approximate.", "A shell's centre is the mean energy of the middle 80% of its filled states, over all its element's atoms, and its marks are the means around their 10% and 90% points. Its count includes its share of the bonds, so a formally empty shell has one too.", "Energies are from the Fermi level, and states are counted down to −12 eV, or −17 for Hf 5d. A shell may have gaps between its marks, so its centre is a mean and needn't be a level. Weight in a distant band can pull a mark far out, and the centre too.", "Densities of states are of both spins, and are converged to about 5%, except beside narrow peaks and in dips. Those at the Fermi level are averaged over about 0.1 eV, so beside a steep edge they take in its tail.", "The rest of the states lies in shells that aren't named, such as most elements' outer s, or in no orbital, as between the atoms. Most metals' empty p shells aren't projected on, so their neighbours' counts and shares take in part of that weight.", "These states are calculated without spin–orbit coupling, which would split Au 5d and Hf 5d."], "values": {"filled_shells": {"Hf 5d": {"electrons_per_atom": 3.1, "centre_eV": -3.33, "lower_mark_eV": -7.0, "upper_mark_eV": -0.4}, "Au 5d": {"electrons_per_atom": 9.6, "centre_eV": -5.19, "lower_mark_eV": -6.9, "upper_mark_eV": -3.4}}, "states_at_the_fermi_level_per_eV_per_atom": 0.41, "mean_states_per_eV_per_atom_in_ranges_from_the_fermi_level": {"−1.5 to 0 eV": 0.39, "−0.3 to 0 eV": 0.38, "0 to 0.3 eV": 0.39, "0 to 1.5 eV": 0.38}, "shares_at_the_fermi_level_percent": {"Hf 5d": 57, "Au 5d": 15, "the rest": 28}, "states_at_the_fermi_level_per_eV_per_atom_of_its_element": {"Hf 5d": 0.94, "Au 5d": 0.084}}, "structure": {"origin_choice": 2, "cell": {"a": 4.825, "b": 6.06, "c": 4.915}, "sites": [["Hf", "2a", 0.25, 0.25, 0.1605], ["Au", "2b", 0.25, 0.75, 0.1558], ["Au", "4e", 0.25, 0.5021, 0.6634]], "relaxed_in": "r²SCAN", "starting_structure": "a calculated one from the Materials Project"}, "ground_state": {"method": "r²SCAN", "program": "our DFT code", "energy_above_hull_meV_per_atom": 0, "magnetic_order": "none"}, "notes_on_the_results": {"notes": ["Within 1.5 eV of the Fermi level the density of states, per eV and atom and averaged over about 0.1 eV, is highest (0.62) at the upper end of that range. Within 1.5 eV of the Fermi level it is lowest (0.26) at +0.85 eV."]}, "run_times": {"this_property": ["Our DFT code, r²SCAN single point with density of states (8 atoms, 336 k-points, 2,156-point k-mesh for the density of states): 24 s on 16 vCPUs (AMD EPYC)."]}}